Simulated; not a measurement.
{"formula": "Na2Ag2CdBr6", "space_group": "C2/m", "property": "refractive index and optical absorption", "method": {"name": "r²SCAN+rVV10 by independent particles, moved to HSE06's gap, without excitons, local fields, phonons or spin–orbit coupling", "program": "dft", "known_error": "In our tests on 54 crystals with direct gaps over 1.2 eV, it missed the refractive index measured below the gap by 3% on average, while Abbe numbers were about a quarter too high, and absorption near the edge was often only half the measured."}, "notes": ["The onsets share the error of HSE06's gap. In our tests on 80 compounds of Cu or Ag, HSE06 missed the measured gap by 0.35 eV on average, and was usually too narrow.", "The remaining notes are on the crystal's structure and ground state.", "r²SCAN+rVV10 puts Cu's and Ag's filled d levels too high, so such a compound's gap is typically 1 to 2 eV too narrow, and can close."], "structure": {"cell": {"a": 7.133, "b": 12.305, "c": 6.943, "beta": 109.45}, "sites": [["Na", "4g", 0, 0.3328, 0], ["Ag", "4h", 0, 0.171, 0.5], ["Cd", "2a", 0, 0, 0], ["Br", "4i", 0.2347, 0, 0.759], ["Br", "8j", 0.2402, 0.1621, 0.2528]], "relaxed_in": "r²SCAN+rVV10", "starting_structure": "a calculated one from the Alexandria database"}, "values": {"refractive_index_at_long_wavelengths": 1.96, "electronic_permittivity": 3.84, "refractive_index_at_589_nm": 2.02, "refractive_index_at_589_nm_by_polarisation": {"at 24° from a": 2.0, "at 44° from c": 2.03, "along b": 2.03}, "birefringence_at_long_wavelengths": 0.019, "birefringence_at_589_nm": 0.03, "abbe_number": 22, "onset_of_direct_absorption_at_1_per_μm_eV": 3.87, "onset_above_band_gap_eV": 0.66, "onset_of_direct_absorption_at_10_per_μm_eV": 4.29, "direct_absorption_at_589_nm_per_μm": 0, "efficiency_of_an_ideal_solar_cell_0.5_μm_thick_by_direct_absorption_percent": 0.4}, "ground_state": {"method": "r²SCAN+rVV10", "program": "dft", "energy_above_hull_meV_per_atom": 21, "magnetic_order": "none"}, "notes_on_the_results": {"notes": ["Every transition is moved up by 0.79 eV, which makes the least direct gap 3.43 eV, as in HSE06. The band gap in HSE06 is 3.20 eV, and without phonons nothing is absorbed between the two.", "The transition across r²SCAN+rVV10's least direct gap, at Γ, is forbidden or nearly so: its Kane energy 2|p|²/m is under 0.01 eV. The first transition at that point whose mean Kane energy is 1 eV or more lies 0.85 eV higher.", "Direct absorption that is under 1 per μm, but can still matter in a thick piece, begins at the least direct gap of 3.43 eV.", "Some polarisation reaches 1 per μm at 3.78 eV, and at 4.10 eV all of them do, a spread of 0.31 eV. The first polarisation lies along b and the last at 33° from c, 90° apart.", "Up to 10 eV, the mean ε₂, smoothed by 0.1 eV, has a peak of 5.0 at 7.1 eV."]}, "run_times": {"this_property": ["HSE06 single point with band energies (11 atoms, 36 k-points, bands at 5 k-points): 36 s on 16 vCPUs (Intel Xeon).", "r²SCAN+rVV10 single point with independent-particle optics (11 atoms, 4×4×4 k-mesh, 112 bands, k·p interpolation between the k-points): 28 s on 4 vCPUs (AMD EPYC).", "r²SCAN+rVV10 single point with independent-particle optics (11 atoms, 4×4×4 k-mesh, 1 k-point for the optics, 23 empty bands): 16 s on 4 vCPUs (AMD EPYC).", "Together these used 13 vCPU-minutes."]}}